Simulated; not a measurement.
{"formula": "MgZr4O9", "space_group": "C2/m", "property": "lattice thermal conductivity", "of": {"temperature_K": 600}, "method": {"name": "the phonons' Boltzmann equation with three-phonon, four-phonon and isotope scattering, and wave-like tunnelling between branches, on forces from r²SCAN", "program": "The DFT code, phono3py 4.13 and FourPhonon 1.3, with our own scripts for the force constants", "known_error": "In our test of r²SCAN near 300 K on 7 crystals with such strongly damped phonons, it was typically a factor of 1.4 from the measured value, and mostly too low."}, "notes": ["The crystal is taken as perfectly ordered, and any mixing of its elements on one kind of site, as in a solid solution, would usually lower the conductivity, and greatly if their masses differ widely.", "The conductivity is a mean over directions, for the perfect lattice as it is at 0 K, whether or not that survives to this temperature.", "The force constants were fitted to the forces in 70 randomly displaced supercells, with Born charges found by perturbation theory with r²SCAN.", "The strongest bonds set the cubic forces' share, which says little of a loosely held atom.", "The carriers' medians are weighted by the heat that each mode carries, and that of the free path needn't be the product of the other two. These medians follow whichever modes still carry the heat, so more scattering can raise them.", "Branches are counted from the lowest at each wavevector.", "The phonons' mesh has 210 wavevectors, and a listed mode's share of the heat is that of all its equivalent wavevectors together. The modes nearest Γ also stand for the longer waves that the mesh misses, so their shares, and those of the lowest frequencies, depend on the mesh.", "Tunnelling between branches is in the conductivity, and is left out of the shares of the heat and of the medians.", "The grains' walls are taken to scatter every phonon.", "An element's sites are numbered in the order in which the structure lists them.", "Wavevectors q are in the reciprocal axes of the conventional cell.", "The remaining notes are on the crystal's structure and ground state.", "The gap in r²SCAN is typically 20 to 30% too narrow, by our tests."], "caution": "Some of these results are doubtful; see the notes after them.", "values": {"conductivity_W_per_m_K": 3.6, "conductivity_by_axis_W_per_m_K": null, "principal_conductivities_W_per_m_K": null, "isotopically_pure_conductivity_W_per_m_K": 3.6, "conductivity_in_100_nm_grains_W_per_m_K": 3.2, "frequency_below_which_heat_is_carried_in_100_nm_grains_cm-1": {"50%": 101, "90%": 245}, "percent_of_heat_by_the_lowest_three_branches_in_100_nm_grains": 42, "lattice_thermal_diffusivity_mm2_per_s": 1.1, "isochoric_heat_capacity_MJ_per_m3_K": 3.24, "heat_carriers": {"median_free_path_nm": 9.3, "median_speed_km_per_s": 3.6, "median_lifetime_ps": 2.5, "percent_of_heat_capacity_that_carries_half_the_heat": 0.86}, "frequency_below_which_heat_is_carried_cm-1": {"50%": 94, "90%": 219}, "percent_of_heat_by_frequency_cm-1": {"0 to 50": 22, "50 to 100": 33, "100 to 150": 25, "150 to 200": 8, "200 to 250": 4, "250 to 300": 1, "300 to 350": 1, "350 to 400": 2, "over 400": 4}, "percent_of_heat_by_branch": {"1": 15, "2": 23, "3": 9, "4": 6, "5": 6, "6": 9, "7 to 84": 33}, "modes_that_carry_the_most_heat": [{"branch": 2, "at": "q = (1/3, 0, 0)", "equivalent_wavevectors": 2, "frequency_cm-1": 14, "speed_km_per_s": 4.8, "lifetime_ps": 120, "percent_of_heat": 5.0}, {"branch": 2, "at": "q = (0, 0, 1/5)", "equivalent_wavevectors": 2, "frequency_cm-1": 47, "speed_km_per_s": 4.5, "lifetime_ps": 14, "percent_of_heat": 2.9}, {"branch": 3, "at": "q = (1/3, 0, 0)", "equivalent_wavevectors": 2, "frequency_cm-1": 22, "speed_km_per_s": 6.6, "lifetime_ps": 33, "percent_of_heat": 2.5}, {"branch": 2, "at": "q = (2/3, 0, 0)", "equivalent_wavevectors": 2, "frequency_cm-1": 29, "speed_km_per_s": 4.6, "lifetime_ps": 41, "percent_of_heat": 2.2}, {"branch": 2, "at": "q = (1/3, 0, −1/5)", "equivalent_wavevectors": 2, "frequency_cm-1": 50, "speed_km_per_s": 4.5, "lifetime_ps": 11, "percent_of_heat": 2.1}, {"branch": 6, "at": "q = (1/3, 1/7, 0)", "equivalent_wavevectors": 4, "frequency_cm-1": 102, "speed_km_per_s": 6.2, "lifetime_ps": 2.3, "percent_of_heat": 2.0}, {"branch": 6, "at": "q = (1/3, 0, 1/5)", "equivalent_wavevectors": 2, "frequency_cm-1": 88, "speed_km_per_s": 7.0, "lifetime_ps": 3.7, "percent_of_heat": 1.6}, {"branch": 1, "at": "q = (1/3, 0, 1/5)", "equivalent_wavevectors": 2, "frequency_cm-1": 40, "speed_km_per_s": 4.2, "lifetime_ps": 9.9, "percent_of_heat": 1.6}], "heat_capacity_weighted_anharmonic_linewidth_percent_of_frequency": 5.7, "cubic_forces_at_classical_thermal_displacements_percent_of_harmonic": 18, "four_phonon_percent_of_heat_carrying_phonons_scattering": 9, "tunnelling_percent_of_conductivity": 29}, "structure": {"cell": {"a": 32.286, "b": 3.423, "c": 5.978, "beta": 91.38}, "sites": [["Mg", "2a", 0, 0, 0], ["Mg", "2d", 0, 0.5, 0.5], ["Zr", "4i", 0.0793, 0, 0.679], ["Zr", "4i", 0.1874, 0, 0.3978], ["Zr", "4i", 0.2937, 0, 0.1156], ["Zr", "4i", 0.4003, 0, 0.8212], ["O", "4i", 0.0169, 0, 0.7016], ["O", "4i", 0.0653, 0, 0.0602], ["O", "4i", 0.1226, 0, 0.3966], ["O", "4i", 0.179, 0, 0.7609], ["O", "4i", 0.2289, 0, 0.1201], ["O", "4i", 0.2857, 0, 0.4776], ["O", "4i", 0.3349, 0, 0.8364], ["O", "4i", 0.3946, 0, 0.1773], ["O", "4i", 0.4391, 0, 0.5491]], "relaxed_in": "r²SCAN", "starting_structure": "a calculated one from the Alexandria database"}, "ground_state": {"method": "r²SCAN", "program": "dft", "energy_above_hull_meV_per_atom": 64, "magnetic_order": "none"}, "notes_on_the_results": {"notes": ["The direction of the lowest principal value lies 15° from a.", "The values by direction aren't settled, since the mesh of phonons is too coarse for them.", "The conductivity would be 8% higher without four-phonon scattering, and unchanged in the relaxation-time approximation.", "Our own correction for the longest sound waves, which phono3py's mesh samples poorly, has taken 2% off the conductivity.", "Tunnelling isn't calculated again for the mean values without four-phonon scattering, with one isotope of each element and in grains, but is held at 1.0 W/(m K).", "By the fitted force constants, the lowest optical mode at Γ is 61 cm⁻¹, moving the atoms mostly along b, with 77% of its kinetic energy on Zr (30% on Zr1 and 30% on Zr4) and 23% on O; and the lowest mode of the waves that double the cell, at the zone-boundary point q = (1, 0, 0), is 31 cm⁻¹, moving the atoms mostly along b, with 75% of its kinetic energy on Zr (25% on Zr3 and 24% on Zr2) and 25% on O. Under 40 cm⁻¹ the fit can be off by tens of cm⁻¹, and can hide a weak instability.", "At 600 K its phonons are strongly damped. Heat then also shifts their frequencies, which is left out, and can change the value by a third or more.", "A separate calculation of its harmonic spectrum, by frozen waves, found no imaginary mode at its own wavevectors."]}, "run_times": {"this_property": ["Drawing of randomly displaced supercells: 2 s on 4 vCPUs (AMD EPYC).", "r²SCAN single point, 74 runs: from 9 s (84 atoms, 4 k-points) to 87 s (140 atoms, 4 k-points) on 16 vCPUs, summing to 24 min.", "r²SCAN DFPT permittivity and Born charges with their ground state (28 atoms, 49 k-points, further k-points of its own for the field's response): 26 s on 16 vCPUs (AMD EPYC).", "phono3py and FourPhonon, phonon Boltzmann transport with three-phonon scattering and randomly sampled four-phonon processes, after a fit of force constants to given forces (28 atoms, 210 three-phonon q-points): 12 min on 16 vCPUs (Intel Xeon).", "Together these used 9.8 vCPU-hours."]}}